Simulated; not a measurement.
{"formula": "Na2GaPuBr6", "space_group": "R3", "property": "band gap", "method": {"name": "HSE06, without phonons or spin–orbit coupling", "program": "dft", "known_error": "We have no test on such magnets, and in our tests on four magnetic dioxides of actinides HSE06 missed the measured gap by 0.3 eV on average."}, "notes": ["The least direct gap is taken within one spin.", "Spin–orbit coupling, which is left out, splits a partly filled f shell, and may change this gap markedly.", "Coordinates of k are in the reciprocal axes of the conventional cell.", "The remaining notes are on the crystal's structure and ground state.", "A partly filled 5f shell has several states in r²SCAN, and a calculation can end in one that is up to 0.1 eV per atom above the lowest, with another gap and another ranking of the magnetic orders.", "r²SCAN puts the filled 5f levels of plutonium too high and the empty ones too low, so the real gap may be much wider than r²SCAN's, as it was by 1.5 to 2 eV in our tests of three dioxides.", "r²SCAN+rVV10 can choose the wrong magnetic order, or give one to a crystal that really has none."], "caution": "The crystal's structure or ground state is in some doubt; see the notes after the results.", "structure": {"cell": {"a": 7.386, "c": 20.201}, "sites": [["Na", "3a", 0, 0, 0], ["Na", "3a", 0, 0, 0.4892], ["Ga", "3a", 0, 0, 0.1932], ["Pu", "3a", 0, 0, 0.6816], ["Br", "9b", 0.0249, 0.7112, 0.5905], ["Br", "9b", 0.0163, 0.3403, 0.7551]], "relaxed_in": "r²SCAN+rVV10", "starting_structure": "a calculated one from the Alexandria database"}, "values": {"band_gap_eV": 2.84, "gap_type": "indirect", "valence_top_at": "zone-boundary point k = (0, 0, 1.5)", "conduction_bottom_at": "zone-boundary point k = (0, 0.5, 1)", "least_direct_gap_eV": 2.88, "least_direct_gap_at": "zone-boundary point k = (0, 0, 1.5)", "band_gap_with_spin_orbit_eV": null}, "ground_state": {"method": "r²SCAN+rVV10", "program": "dft", "energy_above_hull_meV_per_atom": 70, "band_gap_eV": 1.09, "band_gap_with_spin_orbit_eV": 0.93, "magnetic_order": "ferromagnetic", "kind_of_order_is_decided_in_this_method": false}, "notes_on_the_results": {"notes": ["Both edges belong to the majority spin.", "HSE06 with spin–orbit coupling isn't set up here for magnets. The change that the coupling makes in r²SCAN+rVV10 would leave a gap of 2.67 eV, but what it does to this partly filled shell there needn't hold in HSE06.", "The remaining notes are on the crystal's structure and ground state.", "The ground state's moments on plutonium are the spins alone, without the orbital moments that spin–orbit coupling brings. The real moments on plutonium, and their order, may be quite different, or they may vanish.", "The magnetic order is undecided, since the lowest states are too close to rank with confidence.", "A distortion to a lower symmetry shifts atoms by up to 0.04 Å, which is averaged out in the structure that is given."]}, "run_times": {"this_property": ["HSE06 single point with band energies, 2 runs (10 atoms, 3×3×3 k-mesh, bands at 9 k-points, spin-polarised): 8.2 to 14 min each on 16 vCPUs (Intel Xeon).", "PBEsol+U single point, 2 runs (10 atoms, 8 k-points, spin-polarised): 13 to 90 s each on 4 vCPUs (Intel Xeon).", "PBEsol+U search for the lowest filling of the orbitals (10 atoms, 8 k-points, spin-polarised, light settings): 1.7 min on 4 vCPUs (Intel Xeon).", "Together these used 6.2 vCPU-hours."]}}